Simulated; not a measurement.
{"formula": "KAg5S3", "space_group": "P-62c", "property": "refractive index and optical absorption", "method": {"name": "r²SCAN by independent particles, moved to HSE06's gap, without excitons, local fields, phonons or spin–orbit coupling", "program": "dft", "known_error": "In our tests on 54 crystals with direct gaps over 1.2 eV, it missed the refractive index measured below the gap by 3% on average, while Abbe numbers were about a quarter too high, and absorption near the edge was often only half the measured."}, "notes": ["The onsets share the error of HSE06's gap. In our tests on 80 compounds of Cu or Ag, HSE06 missed the measured gap by 0.35 eV on average, and was usually too narrow.", "The remaining notes are on the crystal's structure and ground state.", "r²SCAN puts Cu's and Ag's filled d levels too high, so such a compound's gap is typically 0.6 to 1.1 eV too narrow, and can close."], "caution": "Some of these results are doubtful; see the notes after them.", "structure": {"cell": {"a": 13.358, "c": 7.929}, "sites": [["K", "2a", 0, 0, 0], ["K", "4f", "1/3", "2/3", 0.0006], ["Ag", "6g", 0.475, 0, 0], ["Ag", "6h", 0.3085, 0.0036, 0.25], ["Ag", "6h", 0.3574, 0.3579, 0.25], ["Ag", "12i", 0.1541, 0.8208, 0.0004], ["S", "6h", 0.0895, 0.8728, 0.25], ["S", "6h", 0.1167, 0.5397, 0.25], ["S", "6h", 0.449, 0.2239, 0.25]], "relaxed_in": "r²SCAN", "starting_structure": "a measured one from the Crystallography Open Database"}, "values": {"refractive_index_at_long_wavelengths": 2.56, "electronic_permittivity": 6.54, "refractive_index_at_589_nm": 2.96, "refractive_index_at_589_nm_by_polarisation": {"across c": 2.94, "along c": 3.02}, "birefringence_at_long_wavelengths": 0.068, "birefringence_at_589_nm": 0.082, "abbe_number": null, "onset_of_direct_absorption_at_1_per_μm_eV": 1.91, "onset_above_band_gap_eV": 0.71, "onset_of_direct_absorption_at_10_per_μm_eV": 2.57, "direct_absorption_at_589_nm_per_μm": 2.9, "efficiency_of_an_ideal_solar_cell_0.5_μm_thick_by_direct_absorption_percent": 13.7}, "ground_state": {"method": "r²SCAN", "program": "dft", "energy_above_hull_meV_per_atom": 0, "magnetic_order": "none"}, "notes_on_the_results": {"notes": ["Every transition is moved up by 0.39 eV, which makes the least direct gap 1.20 eV, as in HSE06. That is also its band gap.", "The transition across r²SCAN's least direct gap, at Γ, is forbidden or nearly so: its Kane energy 2|p|²/m is under 0.01 eV. The first transition at that point whose mean Kane energy is 1 eV or more lies 0.68 eV higher.", "Direct absorption that is under 1 per μm, but can still matter in a thick piece, begins at the least direct gap of 1.20 eV.", "Some polarisation reaches 1 per μm at 1.89 eV, and at 2.16 eV all of them do, a spread of 0.26 eV. By axis, it is first reached at 1.89 eV across c and 2.16 eV along c.", "Up to 8 eV, the mean ε₂, smoothed by 0.1 eV, has peaks of 6.7 at 3.3 eV, 6.4 at 4.7 eV and 7.7 at 5.9 eV.", "Light of 589 nm lies above the direct gap, so the index there is the real part of a complex one, which we haven't tested and which can change fast with the wavelength. The mean index rises by 0.2114 from 656 to 486 nm, for an Abbe number of 9.3, which doesn't count, since the crystal absorbs at or near those wavelengths.", "Sunlight (AM1.5G) offers 39.9 mA/cm² above the band gap of 1.20 eV, of which a film 500 nm thick on a mirror, with no reflection at its front, absorbs 16.8. With only the radiative loss of a perfect absorber with that gap, a film's efficiency would be 13.7%.", "Spin–orbit coupling, which is left out, narrows the band gap by 0.06 eV, and may move the onsets by as much."]}, "run_times": {"this_property": ["HSE06 single point, 2 runs (54 atoms, 12 k-points): 97 s to 2.7 min each on 32 vCPUs (Intel Xeon).", "r²SCAN single point with independent-particle optics (54 atoms, 45 k-points, 593 bands, k·p interpolation between the k-points): 6.7 min on 16 vCPUs (Intel Xeon).", "r²SCAN single point with independent-particle optics (54 atoms, 45 k-points, 1 k-point for the optics, 77 empty bands): 4.1 min on 16 vCPUs (Intel Xeon).", "Together these used 5.2 vCPU-hours."]}}